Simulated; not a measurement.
{"formula": "Y4ZnSe3", "space_group": "Pm-3m", "property": "plasma frequency and Fermi velocity", "method": {"name": "r²SCAN", "program": "The DFT code and BoltzTraP2 26.3.1", "known_error": "In our tests on 28 metals, its plasma frequencies missed the measured ones by 13% in the median and were mostly too high, most of all in the magnets Fe and FeSn, at 1.7 and 2.6 times the measured."}, "notes": ["BoltzTraP2 interpolated the bands from 4900 irreducible k-points. The sums over the Fermi surface are at 300 K, without spin–orbit coupling. The plasma frequency is Drude's, unscreened. All electrons are taken to have one mean free path λ, which isn't calculated. Correlations that make electrons heavier are left out."], "caution": "The crystal's structure or ground state is in some doubt; see the notes after the results.", "values": {"plasma_frequency_eV": 2.75, "rms_fermi_velocity_1e5_m_per_s": 3.64, "resistivity_times_mean_free_path_1e-16_ohm_m2": 27.1}, "structure": {"cell": {"a": 5.79}, "sites": [["Y", "1a", 0, 0, 0], ["Y", "3c", 0, 0.5, 0.5], ["Zn", "1b", 0.5, 0.5, 0.5], ["Se", "3d", 0.5, 0, 0]], "relaxed_in": "r²SCAN", "starting_structure": "a calculated one from the Open Quantum Materials Database"}, "ground_state": {"method": "r²SCAN", "program": "dft", "energy_above_hull_meV_per_atom": 26, "magnetic_order": "none"}, "notes_on_the_results": {"notes": ["On their own k-mesh, these sums have 0.53 states per eV and atom at the Fermi level.", "The remaining notes are on the crystal's structure and ground state.", "Another structure of this formula, one from Alexandria in space group I4/mmm, lies 13 meV per atom below the crystal."]}, "run_times": {"this_property": ["r²SCAN single point with band energies, 3 runs (8 atoms, 256 k-points): from 9 s (bands at 28 k-points) to 14 s (bands at 110 k-points) on 4 vCPUs (AMD EPYC), summing to 34 s.", "r²SCAN single point with band energies, 11 runs (8 atoms, 256 k-points): from 10 s (bands at 280 k-points) to 39 s (bands at 2,450 k-points) on 16 vCPUs (AMD EPYC), summing to 3.2 min.", "BoltzTraP2, band interpolation and Boltzmann transport, 6 runs (8 atoms, 4 bands): from 5 s (28 irreducible k-points) to 53 s (1,785 irreducible k-points) on 4 vCPUs (AMD EPYC), summing to 86 s.", "BoltzTraP2, band interpolation and Boltzmann transport (8 atoms, 4 bands, 4,900 irreducible k-points): 4.8 min on 32 vCPUs (AMD EPYC).", "Together these used 3.6 vCPU-hours."]}}